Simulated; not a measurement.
{"film": "amorphous InGaZnO₄", "defect": "an oxygen vacancy", "method": "Plane-wave PAW DFT in VASP 6.6.1, with the potentials In_d, Ga_d_GW, Zn, O and H, at 450 eV, in a periodic amorphous cell of about 72 metal atoms, made self-consistent at the one k-point (¼, ¼, ¼). Each run begins with a rough one in PBEsol, which in a charged cell gives a BRMIX warning, as it starts from neutral atoms. Every run is a single point at a structure that r²SCAN relaxed in our DFT code, in a cell that a learned potential had quenched. A defect's structure is a minimum from a search about one site. It needn't be the lowest there, nor its charge the stable one. The cell has one defect for about 100 O, and a uniform background cancels any charge. Its O are matched to the perfect film's by the least movement, which also names any vacant site, and a distance from the defect is from the nearest of that site and its H. r²SCAN and LAK are meta-GGAs, and HSE06 is a screened hybrid. A quadrupole coupling, as NMR sees it, is C_Q = eQV_zz/h, where V_zz is the largest principal value in size of the electric field gradient at the nucleus, with the atoms at rest and no spin. η is that tensor's asymmetry, from 0 to 1, and near 1 the sign of C_Q means little. Q is 2.85783 for ²H, −25.58 for ¹⁷O, 772 for ¹¹⁵In, 107 for ⁷¹Ga and 122 for ⁶⁷Zn, in mb (Pyykkö, Mol. Phys. 116, 1328, 2018), the last good to 8%. The cores are frozen, so their polarisation is left out. The atoms described are any H, any hydroxyl's O, the nearest metal to any H on metal and, where electrons are trapped, the nearby metal or pair of metals whose spheres gain most s electrons in r²SCAN. Beside an H, those must also match the metals that hold the electrons in our DFT code. If that leaves no O or no metal, the most changed one is added, which is that within 4 Å whose 1s level the defect moves most, up or down. In, Ga and Zn count as bonded to O within 2.65, 2.35 and 2.5 Å, and to H within 2.45, 2.2 and 2.25, and H to O within 1.3.", "film's_making": "The film is modelled by 8 cubic, periodic and stoichiometric cells of 168 atoms, with no surface and no hydrogen of their own. A learned potential cooled each from a melt, at 10 K/ps from 1,900 to 700 K, at no pressure. r²SCAN relaxed the cells to zero pressure, though a cube keeps a shear stress of about 1 GPa, and aged them: it put a vacancy (neutral, and +2) or a proton at each O, or a hydride beside each metal atom, relaxed, undid that and relaxed again, and kept any form that was over 0.04 eV lower with no O–O or metal–metal bond. A wider search can still find lower ones. A sputtered or ALD film isn't made so, and its structure may differ.", "known_errors": "Against PySCF's r²SCAN with all electrons in 11 small molecules, the gradients at In, Ga and Zn were on average 10 to 12% too small with the usual potentials, and 2 to 4% with semicore ones, which free the next s and p shells. With either they were about 4% too small at O, and 3% too large at H. In four cells of amorphous InGaZnO₄, semicore potentials raised In's by 10%, Ga's by 9% and Zn's by 4%. No value here is corrected for that. In five defects' cells with the usual potentials, a cutoff of 600 eV or four k-points moved an element's in r²SCAN by under 1% on average. No larger cell was tried, and no second code has repeated a film.", "lab_check": "Against seven measured couplings of Zn, Ga and O in crystalline oxides and hydroxides, r²SCAN's median miss was 20%, which misses our bar of 15%, LAK's 20% and HSE06's 18%. r²SCAN's were 20 to 26% too small at three Ga, 43% at the one Zn, and up to 17% too large at three O. With semicore potentials, which we tried afterwards, its median miss was 18%. We found none at In or H, or in a film.", "series": "Quadrupole couplings: oxygen vacancies in amorphous InGaZnO₄", "cell": {"name": "cell 2, site 136", "atoms_with_no_defect": "In24 Ga24 Zn24 O96", "side_Å": 12.93, "film's_density_g/cm³": 5.84}, "charge": "0", "metals_about_the_vacant_site_in_the_perfect_film": "GaZn2", "atoms_within_4_Å_of_the_defect_or_described_below,_by_their_numbers_in_this_cell,_xyz_in_Å": "the vacant site: 0.00 0.00 0.00; Zn 71: -0.31 -1.24 1.25; Zn 51: -2.10 0.42 1.12; O 165: -0.58 -2.89 -0.04; O 123: 0.71 2.57 1.77; O 113: 1.90 -2.03 -1.65; O 77: -0.11 -0.66 -3.37; O 92: 0.94 -2.09 2.57; O 133: -2.99 1.71 -0.14; Ga 32: 1.67 -0.84 -2.98; O 138: -3.32 -1.02 -0.60; O 121: 2.35 0.79 -2.51; Zn 49: -2.29 -2.51 -1.10; Zn 52: 3.03 1.67 -1.02; Ga 43: 0.89 -3.40 -1.03; O 114: -1.94 1.27 2.93; O 95: 3.08 0.36 2.31; Ga 35: 2.45 2.10 2.27", "about_this_form": ["In r²SCAN this form's highest filled level lies over the conduction edge or within 0.3 eV of it, so in a larger cell the band may take its electrons.", "The film doesn't go back once this defect is undone, so its changes include a lasting rearrangement."], "nuclei": [{"nucleus": "¹⁷O of atom 138", "is": "the most changed O within 4 Å", "neighbours_(and_how_many_O_each_metal_has)": "Ga at 1.80 Å (4 O), Zn at 1.87 Å (4 O), In at 2.20 Å (6 O)", "from_the_defect_Å": 3.53, "in_the_perfect_film": "Ga at 1.84 Å (4 O), Zn at 1.91 Å (4 O), Zn at 2.24 Å (4 O), In at 2.27 Å (5 O)", "moved_from_there_Å": 0.41, "in_the_perfect_film_in_r²SCAN": {"C_Q_MHz": -3.08, "η": 0.13}, "C_Q_MHz": {"r²SCAN": 4.17, "LAK": 3.96, "HSE06": 4.4}, "η": {"r²SCAN": 0.82, "LAK": 0.79, "HSE06": 0.81}}, {"nucleus": "⁶⁷Zn of atom 71", "is": "a metal with a share of the trapped electrons", "neighbours": "O at 2.01 and 2.12 Å; nearest metal Zn at 2.44 Å", "from_the_defect_Å": 1.78, "in_the_perfect_film": "O at 1.90, 1.93, 2.06 and 2.14 Å; nearest metal Ga at 3.03 Å", "moved_from_there_Å": 1.08, "s_electrons_gained_in_r²SCAN": 0.2, "in_the_perfect_film_in_r²SCAN": {"C_Q_MHz": -24.3, "η": 0.53}, "C_Q_MHz": {"r²SCAN": 36.1, "LAK": 36.1, "HSE06": 36.1}, "η": {"r²SCAN": 0.7, "LAK": 0.69, "HSE06": 0.76}}, {"nucleus": "⁶⁷Zn of atom 51", "is": "a metal with a share of the trapped electrons", "neighbours": "O at 2.01, 2.01 and 2.26 Å; nearest metal Zn at 2.44 Å", "from_the_defect_Å": 2.42, "in_the_perfect_film": "O at 1.91, 1.96, 1.99 and 2.24 Å; nearest metal Ga at 2.90 Å", "moved_from_there_Å": 0.58, "s_electrons_gained_in_r²SCAN": 0.07, "in_the_perfect_film_in_r²SCAN": {"C_Q_MHz": 31.1, "η": 0.28}, "C_Q_MHz": {"r²SCAN": 22.6, "LAK": 23.0, "HSE06": 23.7}, "η": {"r²SCAN": 0.29, "LAK": 0.3, "HSE06": 0.32}}], "other_atoms_within_4_Å": {"columns": "the atom (and its neighbours), its distance from the defect in Å, C_Q in MHz in the perfect film in r²SCAN, the same here in r²SCAN, LAK and HSE06, and η here in r²SCAN", "rows": ["O 165 (InGaZn2) 2.95 -1.94 -2.38 -2.28 -2.50 0.42", "O 123 (Ga2Zn) 3.20 4.74 4.49 4.17 4.66 0.79", "O 113 (Ga2Zn) 3.23 5.16 4.87 4.50 5.04 0.74", "O 77 (GaZn2) 3.43 4.02 4.37 4.08 4.48 0.40", "O 92 (GaZn2) 3.44 5.00 2.90 2.68 3.09 0.77", "O 133 (InGaZn) 3.44 5.10 5.26 4.85 5.49 0.61", "Ga 32 (4 O) 3.52 16.0 8.2 8.2 8.7 0.67", "O 121 (InGaZn) 3.53 4.87 5.04 4.61 5.28 0.38", "Zn 49 (4 O) 3.57 -23.4 25.0 25.5 25.5 0.80", "Zn 52 (4 O) 3.60 40.2 42.5 43.1 -44.1 0.98", "Ga 43 (4 O) 3.66 -11.5 -7.3 -7.4 -7.8 0.82", "O 114 (GaZn2) 3.74 4.85 -4.01 -3.77 -4.31 0.72", "O 95 (Ga2Zn) 3.86 4.69 5.24 4.81 5.49 0.75", "Ga 35 (5 O) 3.95 23.1 14.2 14.4 14.7 0.94"]}, "run_times": ["r²SCAN ground state, with core levels and field gradients, in VASP, 2 runs (167 to 168 atoms): 990 to 1,333 s each on 16 vCPUs (AMD EPYC).", "LAK ground state, with core levels and field gradients, in VASP (167 atoms): 925 s on 16 vCPUs (AMD EPYC).", "HSE06 ground state, with core levels and field gradients, in VASP (167 atoms): 3,455 s on 16 vCPUs (Intel Xeon)."]}